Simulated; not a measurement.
{"material": "amorphous Hf₀.₈Y₀.₂O₁.₉ on GaN", "family": "amorphous insulators on GaN and silicon carbide", "design": {"channel": "GaN", "host": "Hf", "guest": "Y", "share": 0.2, "nitrogen": 0}, "what": "one cell of amorphous Hf₀.₈Y₀.₂O₁.₉", "formula": "Hf24Y6O57", "method": "Quenched from the melt with the learned potential PET-MAD, which also gave the vibrations, and relaxed with its cell in r²SCAN (our DFT code). The gap with vibrations is from one snapshot, so its difference from the gap at rest is noisy. A gap is at Γ. It passes over one filled level for every 20 anions, and up to as many empty ones that are spread over fewer than ten atoms. The optical permittivity is from r²SCAN in VASP.", "check_against_measurements": {"summary": "Barriers for holes were compared with 18 photoemission values from three groups, mostly of simple oxides on GaN. A change of insulator within one group's values was 0.63 eV off, against 1.03 eV for predicting no change, but among the metal oxides alone it was hardly better than predicting no change. Barriers for electrons failed the same check (1.6 eV off, no better than no change), and oxynitrides, the interface's own dipole and the other properties are unchecked.", "properties": {"barrier for holes": {"bar": "missed, with an error in a change of 0.63 eV, where 0.5 was allowed and predicting no change gives 1.03", "least_change_taken_as_resolved": "0.65 eV"}}, "failed": {"barrier for electrons": "an error in a change of 1.63 eV, against a bar of 0.50 and 1.60 for predicting no change"}}, "known_limit": "Against 12 measured cases on GaN and SiC, ten of this method's conduction edges were within about 0.8 eV, as often high as low. MgO's was about 3 eV too low, and that of an oxide of Al and Ti 1.5 eV too high. So a change in the barrier for electrons between insulators was no better than predicting none.", "caveats": ["By our own rule, a cell is partly crystallised if its cations' strongest Bragg peak is over half a perfect crystal's. Glassy ones have 0.15 to 0.4 of it, and some lie between.", "The hybrid's gaps of these glasses can miss those of real films by about 2 eV either way. Silica's is 9.9 eV against a measured 8.9 (Afanas'ev and Stesmans, 2000), and MgO's barriers on GaN are 2.3 eV for holes and 0.1 for electrons, against a measured 1.2 and 2.8 (Supardan and colleagues, 2019)."], "quench_ps": 14.1, "partly_crystallised": false, "density_g_cm3": 7.562, "optical_permittivity_zz": 3.804, "gap_ev": {"r2scan": 4.766, "hse06": 5.808, "dielectric_dependent_pbe0": 6.679, "dielectric_dependent_pbe0_with_vibrations": 6.286}, "cations": {"Hf": {"anions_around": 5.917, "median_bond_angstrom": 2.078}, "Y": {"anions_around": 6.167, "median_bond_angstrom": 2.303}}, "largest_force_left_ev_angstrom": 0.05, "structure_from_learned_potential": {"lattice_angstrom": [[10.791, 0.0, 0.0], [0.0, 10.791, 0.0], [0.0, 0.0, 10.791]], "sites_fractional": [["O", 0.6189, 0.829, 0.3682], ["O", 0.1026, 0.8659, 0.408], ["Hf", 0.5067, 0.3174, 0.148], ["Hf", 0.7203, 0.4936, 0.3257], ["O", 0.8076, 0.858, 0.7935], ["Y", 0.8947, 0.3225, 0.1259], ["Hf", 0.9451, 0.2557, 0.7966], ["O", 0.8525, 0.2633, 0.9436], ["O", 0.669, 0.3806, 0.1006], ["O", 0.0721, 0.3917, 0.7904], ["O", 0.0204, 0.3407, 0.4868], ["O", 0.5275, 0.95, 0.936], ["O", 0.9849, 0.6984, 0.9429], ["O", 0.5438, 0.3988, 0.3164], ["O", 0.9012, 0.1039, 0.3994], ["Hf", 0.5306, 0.1155, 0.8446], ["O", 0.2259, 0.6081, 0.959], ["O", 0.0938, 0.6517, 0.2175], ["Hf", 0.045, 0.4691, 0.6268], ["Y", 0.9246, 0.7398, 0.1386], ["Y", 0.184, 0.0307, 0.7276], ["Hf", 0.0194, 0.7693, 0.5412], ["O", 0.5179, 0.6299, 0.4866], ["Y", 0.6593, 0.4416, 0.7078], ["O", 0.2368, 0.427, 0.5904], ["O", 0.7417, 0.7384, 0.0001], ["O", 0.288, 0.6613, 0.7311], ["O", 0.8169, 0.3294, 0.3196], ["Hf", 0.363, 0.5322, 0.8605], ["Hf", 0.0315, 0.022, 0.3041], ["O", 0.4446, 0.4823, 0.6865], ["Hf", 0.6753, 0.7393, 0.5319], ["O", 0.0907, 0.1486, 0.8765], ["O", 0.1716, 0.8983, 0.8996], ["Hf", 0.196, 0.2773, 0.4422], ["Hf", 0.3278, 0.5942, 0.562], ["Hf", 0.1335, 0.7288, 0.8405], ["O", 0.8896, 0.8887, 0.2682], ["Hf", 0.7247, 0.9292, 0.9658], ["O", 0.8337, 0.5435, 0.1685], ["O", 0.8469, 0.849, 0.5449], ["O", 0.9075, 0.9396, 0.0094], ["O", 0.3906, 0.2581, 0.4928], ["Y", 0.7305, 0.9895, 0.322], ["Hf", 0.6749, 0.562, 0.0436], ["O", 0.5168, 0.5528, 0.9467], ["O", 0.6038, 0.6126, 0.2166], ["O", 0.1081, 0.8491, 0.6747], ["O", 0.2247, 0.4141, 0.3214], ["O", 0.0021, 0.1343, 0.1507], ["Hf", 0.4814, 0.7152, 0.3154], ["O", 0.7657, 0.5133, 0.8851], ["Hf", 0.8465, 0.2563, 0.499], ["Hf", 0.8344, 0.6758, 0.8237], ["O", 0.3865, 0.8678, 0.238], ["O", 0.2568, 0.1122, 0.0581], ["O", 0.313, 0.3517, 0.8513], ["O", 0.1222, 0.6138, 0.5216], ["O", 0.7105, 0.0685, 0.8257], ["O", 0.3184, 0.7284, 0.4311], ["O", 0.6174, 0.8975, 0.6176], ["Hf", 0.3579, 0.2877, 0.6786], ["O", 0.3373, 0.6368, 0.2094], ["O", 0.5231, 0.164, 0.2623], ["O", 0.6644, 0.9863, 0.1325], ["O", 0.1773, 0.1223, 0.3565], ["Hf", 0.2186, 0.7823, 0.2771], ["Hf", 0.768, 0.9851, 0.6612], ["Hf", 0.0747, 0.0129, 0.0222], ["O", 0.5469, 0.2616, 0.7196], ["O", 0.1222, 0.9033, 0.1655], ["O", 0.3403, 0.3846, 0.0882], ["O", 0.8651, 0.3772, 0.6647], ["O", 0.7058, 0.6388, 0.6869], ["O", 0.8992, 0.1329, 0.6557], ["O", 0.1941, 0.197, 0.6208], ["Hf", 0.5589, 0.2503, 0.4301], ["Hf", 0.2122, 0.2729, 0.9884], ["O", 0.0914, 0.3792, 0.0792], ["Hf", 0.2096, 0.5088, 0.1694], ["O", 0.5012, 0.1936, 0.0054], ["Y", 0.4522, 0.0147, 0.1175], ["O", 0.7914, 0.6189, 0.4351], ["O", 0.6873, 0.126, 0.4946], ["O", 0.3647, 0.1073, 0.7625], ["O", 0.6831, 0.3749, 0.5081], ["O", 0.9834, 0.6402, 0.7079]]}, "structure_after_r2scan": {"lattice_angstrom": [[10.755, -0.017, -0.132], [-0.017, 10.684, 0.094], [-0.132, 0.094, 10.951]], "sites_fractional": [["O", 0.6185, 0.8294, 0.3673], ["O", 0.1005, 0.8606, 0.4072], ["Hf", 0.5059, 0.3162, 0.1475], ["Hf", 0.7246, 0.4943, 0.3241], ["O", 0.8052, 0.8579, 0.794], ["Y", 0.8935, 0.3239, 0.1238], ["Hf", 0.9387, 0.2533, 0.7974], ["O", 0.8506, 0.2627, 0.943], ["O", 0.6688, 0.3798, 0.1018], ["O", 0.0763, 0.3842, 0.7943], ["O", 0.0213, 0.3411, 0.4917], ["O", 0.5271, 0.9502, 0.9345], ["O", 0.9862, 0.6976, 0.9427], ["O", 0.5465, 0.3962, 0.3134], ["O", 0.9011, 0.1026, 0.3988], ["Hf", 0.5321, 0.1199, 0.8488], ["O", 0.227, 0.6055, 0.955], ["O", 0.0945, 0.6501, 0.2139], ["Hf", 0.0477, 0.4674, 0.6311], ["Y", 0.9269, 0.7441, 0.1354], ["Y", 0.1828, 0.0318, 0.7322], ["Hf", 0.017, 0.7705, 0.5422], ["O", 0.5212, 0.6255, 0.4851], ["Y", 0.6626, 0.442, 0.6996], ["O", 0.239, 0.4294, 0.5923], ["O", 0.7445, 0.7389, 0.9981], ["O", 0.2878, 0.6666, 0.731], ["O", 0.8201, 0.3288, 0.3185], ["Hf", 0.3667, 0.5384, 0.8595], ["Hf", 0.0291, 0.0208, 0.3041], ["O", 0.4483, 0.4886, 0.69], ["Hf", 0.6765, 0.7387, 0.5293], ["O", 0.0862, 0.1473, 0.8752], ["O", 0.1692, 0.8988, 0.9033], ["Hf", 0.1951, 0.2759, 0.4454], ["Hf", 0.3287, 0.5991, 0.5666], ["Hf", 0.1325, 0.7291, 0.8411], ["O", 0.8871, 0.887, 0.2681], ["Hf", 0.7267, 0.9297, 0.9636], ["O", 0.8358, 0.5442, 0.1689], ["O", 0.8442, 0.8529, 0.5459], ["O", 0.9088, 0.9402, 0.0106], ["O", 0.3913, 0.2617, 0.4957], ["Y", 0.7291, 0.9905, 0.3186], ["Hf", 0.6758, 0.5635, 0.0441], ["O", 0.5112, 0.5654, 0.9594], ["O", 0.6069, 0.6142, 0.2159], ["O", 0.1066, 0.8518, 0.6744], ["O", 0.2176, 0.4089, 0.319], ["O", 0.0005, 0.1337, 0.1517], ["Hf", 0.4822, 0.7109, 0.3145], ["O", 0.7583, 0.5134, 0.8858], ["Hf", 0.8487, 0.2536, 0.497], ["Hf", 0.8349, 0.6748, 0.8249], ["O", 0.3856, 0.8637, 0.2335], ["O", 0.2543, 0.1188, 0.0533], ["O", 0.3198, 0.3552, 0.8504], ["O", 0.1207, 0.6154, 0.5258], ["O", 0.7099, 0.0691, 0.8219], ["O", 0.3208, 0.7293, 0.4315], ["O", 0.6123, 0.8903, 0.6165], ["Hf", 0.3604, 0.2902, 0.68], ["O", 0.3366, 0.6315, 0.215], ["O", 0.5217, 0.1601, 0.2624], ["O", 0.666, 0.9853, 0.1284], ["O", 0.175, 0.1196, 0.3644], ["Hf", 0.2181, 0.7794, 0.2791], ["Hf", 0.7608, 0.9847, 0.6589], ["Hf", 0.0783, 0.0157, 0.025], ["O", 0.5496, 0.2633, 0.7202], ["O", 0.1212, 0.9043, 0.1687], ["O", 0.3378, 0.3835, 0.0873], ["O", 0.8674, 0.3794, 0.6645], ["O", 0.7119, 0.6381, 0.6831], ["O", 0.8975, 0.1318, 0.6556], ["O", 0.1962, 0.198, 0.6232], ["Hf", 0.5562, 0.2471, 0.4282], ["Hf", 0.2067, 0.2815, 0.9779], ["O", 0.0881, 0.382, 0.0727], ["Hf", 0.208, 0.5055, 0.1681], ["O", 0.5047, 0.1943, 0.0075], ["Y", 0.4537, 0.0112, 0.1136], ["O", 0.7958, 0.6173, 0.4363], ["O", 0.6862, 0.1201, 0.4943], ["O", 0.3656, 0.1097, 0.767], ["O", 0.6853, 0.3692, 0.505], ["O", 0.9848, 0.6387, 0.7116]]}, "run_times": ["r²SCAN and HSE06 on the channel's crystal in our DFT code (4 atoms): 11 s on 16 vCPUs (Intel Xeon).", "melt, quench and vibrations of the glass with PET-MAD, 6 runs (87 atoms): 1,227 to 1,283 s each on 4 vCPUs (AMD EPYC).", "r²SCAN relaxation of the glass in our DFT code, 6 runs (87 atoms): 89 to 566 s each on 16 vCPUs (AMD EPYC, Intel Xeon).", "levels of the glass in our DFT code, once with HSE06 and twice with dielectric-dependent PBE0, 6 runs (87 atoms): 328 to 394 s each on 16 vCPUs (AMD EPYC).", "melt and quench of the insulator on the channel with PET-MAD, 10 runs (293 atoms): 897 to 1,518 s each on 16 vCPUs (AMD EPYC, Intel Xeon).", "r²SCAN relaxation of the stack in our DFT code, 10 runs (383 atoms): 543 to 1,703 s each on 16 vCPUs (Intel Xeon)."]}